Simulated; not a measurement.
{"formula": "Cs2SnP2Se6", "space_group": "P2_1/c", "property": "relaxed structure and ground state", "method": {"name": "HSE06", "program": "VASP 6.6.1", "in_general": "The crystal is relaxed with density functional theory in VASP, a plane-wave PAW code, using HSE06, a hybrid functional with a quarter of exact exchange at short range, with spin. DFT starts from a learned potential's guess (PET-MAD or PET-OMat) where that lies near the starting structure, and from the starting structure too where the guess goes far. A few collinear magnetic orders are tried wherever a moment survives, and the relaxation keeps the starting symmetry unless such an order lowers it. All this is at 0 K, for perfectly ordered crystals, without zero-point energy, spin–orbit coupling, a Hubbard U or long-range dispersion forces. VASP gives the energies, forces and stresses, and our own optimiser moves the atoms and the cell, with the stress corrected for the finite cutoff."}, "structure": {"cell": {"a": 10.053, "b": 13.355, "c": 11.638, "beta": 94.68}, "sites": [["Cs", "4e", 0.1164, 0.1673, 0.116], ["Cs", "4e", 0.3574, 0.6448, 0.8495], ["Sn", "4e", 0.2782, 0.0269, 0.7311], ["P", "4e", 0.0185, 0.0386, 0.4163], ["P", "4e", 0.4595, 0.5743, 0.4669], ["Se", "4e", 0.0076, 0.5786, 0.7837], ["Se", "4e", 0.1548, 0.638, 0.1183], ["Se", "4e", 0.206, 0.1155, 0.4364], ["Se", "4e", 0.2412, 0.5491, 0.4457], ["Se", "4e", 0.4783, 0.1894, 0.9124], ["Se", "4e", 0.4725, 0.0948, 0.2046]], "relaxed_in": "HSE06", "starting_structure": "a measured one from the Crystallography Open Database", "before_relaxation": {"space_group": "P2_1/c", "cell": {"a": 10.23, "b": 12.99, "c": 10.95, "beta": 94.53}, "sites": [["Cs", "4e", 0.114, 0.1658, 0.0978], ["Cs", "4e", 0.3426, 0.6563, 0.8407], ["Sn", "4e", 0.2774, 0.0184, 0.7303], ["P", "4e", 0.022, 0.0396, 0.4123], ["P", "4e", 0.4707, 0.5792, 0.4663], ["Se", "4e", 0.0004, 0.5792, 0.7695], ["Se", "4e", 0.1366, 0.6526, 0.1178], ["Se", "4e", 0.2126, 0.1068, 0.4346], ["Se", "4e", 0.2551, 0.5718, 0.4591], ["Se", "4e", 0.4426, 0.1911, 0.9076], ["Se", "4e", 0.4643, 0.094, 0.217]]}}, "values": {"volume_Å3_per_atom": 35.39, "density_g_per_cm3": 3.93, "formation_energy_eV_per_atom": -0.693, "magnetic_order": "none"}, "measured": ["Measured at 293 K: a = 10.230 Å, b = 12.990 Å, c = 10.950 Å and β = 94.53° (Haynes et al., Journal of the American Chemical Society, 2017; COD 4131436). The relaxed volume is 7.4% larger. In the measured cell, the relaxed fractional coordinates put the farthest atom 0.37 Å from its measured place. One Cs atom's nearest Sn in the measured crystal lies at 4.40 Å, and in the relaxed one those two lie 4.16 Å apart. Either the calculation or the measurement may be at fault, since published coordinates are often much less sure than the cell."], "notes_on_the_results": {"notes": ["Relaxed Cs₂SnP₂Se₆: space group P2_1/c, 44 atoms in the primitive cell, 35.39 Å³ per atom, 3.93 g/cm³", "Neighbours: Cs1 has 10 Se at 3.73 to 4.52 Å [1 more Se at 4.86 Å]. Cs2 has 9 Se at 3.63 to 4.42 Å and 1 Sn at 4.16 Å [2 more Se at 4.88 to 4.92 Å]. Sn has 4 Se at 2.75 to 3.03 Å [SnSe₄, all to one side, with angles of 75 to 157°; 1 more Se at 3.54 Å]. P1 and P2 have 3 Se at 2.14 to 2.21 Å and 1 P at 2.26 Å. Se1 and Se6 have 1 P at 2.18 to 2.19 Å, 1 Sn at 2.95 to 3.03 Å (P–Se–Sn 81 to 82°) and 3 Cs at 3.65 to 4.02 Å. Se2 has 1 P at 2.20 Å, 1 Sn at 2.80 Å (P–Se–Sn 86°) and 4 Cs at 3.87 to 4.52 Å. Se3 has 1 P at 2.14 Å and 3 Cs (1 at 3.73, 1 at 3.83 and 1 at 3.96 Å). Se4 has 1 P at 2.21 Å, 1 Sn at 2.75 Å (P–Se–Sn 87°) and 3 Cs (1 at 3.78, 1 at 3.94 and 1 at 4.42 Å). Se5 has 1 P at 2.14 Å and 2 Cs at 3.63 and 3.82 Å. The shortest Cs–P distance is 4.09 Å.", "Formation energy: −0.693 eV per atom, from bcc Cs (space group Im-3m), grey Sn (space group Fd-3m), black P (space group Cmce; measured enthalpies usually start from red P or else from white P, which lies higher) and trigonal Se (space group P3_121).", "Magnetism: no moments.", "r²SCAN had relaxed the crystal to 34.67 Å³ per atom.", "Band gap (HSE06): no result, since the search for the band edges couldn't be completed."]}, "run_times": {"this_calculation": ["The learned potential PET-MAD, first guess at the structure, which DFT may not use (44 atoms): 12 s on 4 vCPUs (AMD EPYC).", "The learned potential PET-OMat, finite-difference Hessian to precondition DFT's relaxation, 2 runs (44 atoms): 16 to 17 s each on 4 vCPUs (AMD EPYC).", "Our DFT code, r²SCAN relaxation (44 atoms, 16 k-points, 9 steps): 66 s on 16 vCPUs (AMD EPYC).", "Our DFT code, r²SCAN relaxation (44 atoms, 1 k-point, 8 steps): 38 s on 4 vCPUs (AMD EPYC)."]}}